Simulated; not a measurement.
{"fragment": "CCHCHCHCHCC", "formula": "C7H4", "face": "θ-CuAl₂(101)", "about": "Part of a network of reactions for the thermal atomic layer deposition of CuAl2 on itself. The slab was cut from the crystal at rev-vdW-DF2's lattice (a = 6.044, c = 4.870 Å), and is 6.3 Å thick, with its lowest 42% of atoms held and Al and Cu outermost. In rev-vdW-DF2 its surface energy is 20% above that of the lowest face that was tried, (001), at chemical potentials midway between those of the film's equilibria with its two neighbouring solids. In rev-vdW-DF2's tests of this slab with Cl, CO and an adatom, a finer k-mesh than the energies' moved an energy of adsorption by up to 0.03 eV (2.5%), a wider cell (where the site was the same) by 0.01 eV (1.1%), and more held layers by 0.11 eV (10.4%), where the percentages are of those energies' mean size. By rev-vdW-DF2's static energies this ending would take up more Al even at the film's Al-poor limit, so a lone fragment here binds to a face that would probably be partly covered. The film is taken to be this form of the crystal, though it may grow in another, or be amorphous.", "method": "Plane-wave PAW DFT. rev-vdW-DF2 made the structures and vibrations, from starts that learned potentials proposed, and r²SCAN+rVV10, optB88-vdW and RPBE are single points on those structures. optB88-vdW is close kin to rev-vdW-DF2, so their agreement shows little, and RPBE has no dispersion, so it binds large fragments too weakly. A star marks what is adsorbed. Each fragment is alone in its cell on a clean face, where a film that grows is crowded and rough. Energies are electronic, with no zero-point energy unless they say so. The slab is Al48Cu24, with its lowest 30 atoms held, in a cell of 1.41 nm² by 25 Å, with a dipole correction. Its k-mesh is 2×2 shifted for structures and 3×3 shifted for energies, which are extrapolated from a Gaussian smearing of 0.2 eV. Each energy had a search for lower electronic states. rev-vdW-DF2's also tested for a magnet, and the other methods have spin only where it found one. Free molecules and solids were relaxed in rev-vdW-DF2 too, in cells and meshes of their own, and each method has one cutoff for them and the slab. Atoms count as bonded within 1.22 times the sum of their covalent radii plus 0.1 Å, and hollows of different stacking aren't told apart. Wavenumbers are with the slab held still, so by the reduced mass the stretch of a bond to one of its atoms is too low, by up to about half where that atom is much the lighter.", "search": "The learned potential PET-MAD relaxed 112 starts, which were made by docking it at random sites. It then tried 96 changes to the lowest. Another learned potential relaxed 144 more starts. DFT relaxed 5 of the proposed structures.", "known_errors": ["Against 9 binding energies of H, O and small molecules on Ru, Rh and Ir, derived from measurements, the mean absolute error was 0.33 eV (29% of the mean size) in rev-vdW-DF2, 0.49 (43%) in r²SCAN+rVV10, 0.33 (29%) in optB88-vdW and 0.29 (25%) in RPBE. In rev-vdW-DF2, all of them were too strong. RPBE's error is mostly that of NH₃ and two alkanes, which it binds too weakly or not at all. In rev-vdW-DF2, 7 differences between them of over 0.2 eV (0.61 on average) were 25% off, and 100% had the right sign. So rev-vdW-DF2 missed our pass mark (0.2 eV and 25%, with differences under 50% off and 85% right in sign). Trends between faces are barely tested. No measured case had a halogen, a precursor or a large ligand, or was on Mo or a compound.", "A random 75 early fragments were searched again, about three times as hard and from another seed. In rev-vdW-DF2 that found a state over 0.1 eV lower (3% of a mean formation energy) in 6 of them, by at most 0.8 eV. The larger ones among them had had about 50 to 65 starts on PET-MAD, where later ones have 112."], "first_starts_that_became_something_else_on_PET-MAD": {"cyclo[CCH(CHCHCC)CH]*": 5, "cyclo[C(C)CCHCHCHCH]*": 4, "cyclo[CCCH(CHC)CHCH]*": 3, "cyclo[CCH(CC)CHCHCH]*": 3, "others": 7}, "formation_energy_eV": {"reaction": "7 CH4(g) → CCHCHCHCHCC* + 12 H2(g)", "rev-vdW-DF2": 10.03, "r²SCAN+rVV10": 11.22, "optB88-vdW": 9.77, "RPBE": 11.89, "range": "2.12 eV, 20% of their mean size (1.45 eV without RPBE)", "signs": "agree"}, "in_rev-vdW-DF2": {"bonded": "C to 3 Al; C to 2 Al; C to 2 Al and 1 Cu", "bonds_to_the_slab_Å": {"C1–Al(s)": [2.01, 2.02, 2.09], "C2–Al(s)": [2.01, 2.5], "C11–Al(s)": [1.96, 1.99], "C11–Cu(s)": [2.12]}, "own_bonds_Å": {"C1–C2": 1.42, "C2–C3": 1.4, "C3–C5": 1.4, "C5–C7": 1.41, "C7–C9": 1.41, "C9–C11": 1.41}, "bader_charge_e": -3.89, "bader_charges_e": {"C1": -1.75, "C2": -0.66, "C3": -0.03, "C5": -0.02, "C7": -0.03, "C9": -0.01, "C11": -1.45}, "work_function_eV": {"clean": 4.6, "with_it": 4.39}, "d_band_centre_of_the_bonded_atoms_when_clean_eV": -3.3, "largest_move_of_a_slab_atom_Å": 0.41, "wavenumbers_cm-1": "46 81 140 221 230 294 321 339 412 464 503 534 562 663 714 825 832 885 915 964 1024 1137 1224 1273 1304 1364 1420 1491 1504 2933 2962 3032 3054", "poses_and_their_eV_above_it_on_the_structures_mesh": [["C to 3 Al; C to 2 Al; C to 2 Al and 1 Cu", 0.0], ["C to 3 Al; C to 1 Al (×2); C to 1 Cu; C to 2 Al and 1 Cu", 0.16], ["C to 2 Al and 1 Cu (×2)", 0.31], ["C to 2 Al and 1 Cu (×2); C to 1 Al; C to 1 Cu", 0.32], ["C to 2 Al and 1 Cu (×2); C to 1 Al (×2)", 0.6]], "structure_Å": "C1 0.00 0.00 0.02; C2 0.64 0.85 0.96; C3 0.38 0.89 2.34; H4 -0.25 0.08 2.74; C5 0.79 1.83 3.30; H6 0.53 1.52 4.32; C7 1.36 3.12 3.26; H8 1.46 3.56 4.26; C9 1.69 4.01 2.22; H10 1.90 5.02 2.60; C11 1.78 3.83 0.83; Al(s) 1.00 -0.23 -1.80; Al(s) -1.13 1.51 -0.67; Al(s) -1.03 -1.74 -0.05; Al(s) 2.00 2.03 0.08; Al(s) 2.12 5.26 -0.51; Cu(s) -0.04 3.72 -0.26"}, "run_times": ["a search for a fragment's poses with the learned potential PET-MAD (83 atoms): 758 s on 16 vCPUs (AMD EPYC).", "relaxations with a learned potential, and not DFT (83 atoms): 14 s on one shared H100.", "rev-vdW-DF2 relaxation of a slab, 6 runs (72 to 83 atoms): 53 to 204 s each on 16 vCPUs (AMD EPYC, Intel Xeon).", "rev-vdW-DF2 single point on a slab, with a search for lower electronic states, 3 runs (72 to 83 atoms): 18 to 522 s each on 16 vCPUs (AMD EPYC, Intel Xeon).", "r²SCAN+rVV10 single point on a slab, with a search for lower electronic states, 2 runs (72 to 83 atoms): 203 to 322 s each on 16 vCPUs (AMD EPYC, Intel Xeon).", "optB88-vdW single point on a slab, with a search for lower electronic states, 2 runs (72 to 83 atoms): 32 to 78 s each on 16 vCPUs (Intel Xeon).", "RPBE single point on a slab, with a search for lower electronic states, 2 runs (72 to 83 atoms): 27 to 75 s each on 16 vCPUs (AMD EPYC, Intel Xeon).", "rev-vdW-DF2 force constants of an adsorbate by finite differences in the DFT code, 2 runs (83 atoms): 335 to 530 s each on 16 vCPUs (AMD EPYC)."]}